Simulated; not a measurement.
{"series": "Ions by the loss of cod from Ru(cod)(CO)ₙ, in the gas", "what_changes": "the number of CO ligands, n", "about": "These values are gathered from the members' own records, and the series may have further members that aren't given here. A pair of members is compared in the methods that have both. The methods disagree on it if two put it in opposite orders, each by more than any stated margin, and it's otherwise too close to tell if one is within that margin. Signs are counted likewise. A percentage is null where the mean size is within the margin. Agreement between methods doesn't show that they're right.", "quantities": [{"quantity": "the threshold at 0 K of dissociative ionisation, in eV", "methods_and_checks": ["A threshold is the least energy that an electron has to bring for the parts at rest, with no barrier or resonance calculated, and a negative one means that the step gives out energy. Single points in PySCF, in a triple-zeta basis with diffuse functions (quadruple zeta for CCSD(T)), on ωB97X-D3(BJ) structures, with a shared spin–orbit shift and, unless the value is vertical, zero-point energy. A member may never have been made. Each ion has the lowest form that any start reached. Other isomers weren't searched for, and may lie lower. The check that follows covers only the members that are marked as within it. On 16 measured thresholds of dissociative ionisation (of halomethanes, three hydrides and three carbonyls), ωB97M-V is off by a mean of 0.25 eV (2.1%), which passes the limit of 3% that was set beforehand, as do its trends."], "members": [{"member": "e⁻ + Ru(cod) → Ru⁺ + cod + 2 e⁻", "note": "ωB97M-V lies 0.54 eV outside the other functionals' range for this value, so the main value is unsure. In smaller compounds of transition metals where it did so, CCSD(T) usually lay towards the others. One determinant may give only part of the spin–orbit lowering of the free Ru⁺, so thresholds that produce it may be too high.", "ωB97M-V": 9.77, "PBE0-D3(BJ)": 10.31, "r²SCAN-D4": 10.81, "B2GP-PLYP-D3(BJ)": 10.58}, {"member": "e⁻ + Ru(cod)(CO) → Ru(CO)⁺ + cod + 2 e⁻", "note": "ωB97M-V lies 0.43 eV outside the other functionals' range for this value, so the main value is unsure. In smaller compounds of transition metals where it did so, CCSD(T) usually lay towards the others.", "ωB97M-V": 9.88, "PBE0-D3(BJ)": 10.31, "r²SCAN-D4": 10.72, "B2GP-PLYP-D3(BJ)": 10.86}, {"member": "e⁻ + Ru(cod)(CO)2 → Ru(CO)2⁺ + cod + 2 e⁻", "note": "ωB97M-V lies 0.33 eV outside the other functionals' range for this value, so the main value is unsure. In smaller compounds of transition metals where it did so, CCSD(T) usually lay towards the others.", "ωB97M-V": 9.86, "PBE0-D3(BJ)": 10.19, "r²SCAN-D4": 10.49, "B2GP-PLYP-D3(BJ)": 10.81}, {"member": "e⁻ + Ru(cod)(CO)3 → Ru(CO)3⁺ + cod + 2 e⁻", "note": "ωB97M-V lies 0.30 eV outside the other functionals' range for this value, so the main value is unsure. In smaller compounds of transition metals where it did so, CCSD(T) usually lay towards the others.", "ωB97M-V": 9.66, "PBE0-D3(BJ)": 9.96, "r²SCAN-D4": 10.21, "B2GP-PLYP-D3(BJ)": 10.53}], "agreement": {"margin": 0.05, "all methods": {"on_each_member's_sign": {"agree": 4, "disagree": 0}, "on_each_pair's_order": {"agree": 2, "disagree": 2, "too_close_to_tell": 2}}, "PBE0-D3(BJ) against ωB97M-V": {"on_each_member's_sign": {"agree": 4, "disagree": 0}, "on_each_pair's_order": {"agree": 3, "disagree": 1, "too_close_to_tell": 2}, "mean_difference": 0.4, "mean_absolute_difference_as_percent_of_the_mean_size": 4.1, "mean_absolute_difference_in_changes_between_members_as_percent_of_their_mean_size": 109.3}, "r²SCAN-D4 against ωB97M-V": {"on_each_member's_sign": {"agree": 4, "disagree": 0}, "on_each_pair's_order": {"agree": 3, "disagree": 2, "too_close_to_tell": 1}, "mean_difference": 0.765, "mean_absolute_difference_as_percent_of_the_mean_size": 7.8, "mean_absolute_difference_in_changes_between_members_as_percent_of_their_mean_size": 224.0}, "B2GP-PLYP-D3(BJ) against ωB97M-V": {"on_each_member's_sign": {"agree": 4, "disagree": 0}, "on_each_pair's_order": {"agree": 4, "disagree": 0, "too_close_to_tell": 2}, "mean_difference": 0.902, "mean_absolute_difference_as_percent_of_the_mean_size": 9.2, "mean_absolute_difference_in_changes_between_members_as_percent_of_their_mean_size": 78.7}}}, {"quantity": "the threshold at 0 K of dissociative attachment, with the electron on what remains, in eV", "methods_and_checks": ["A threshold is the least energy that an electron has to bring for the parts at rest, with no barrier or resonance calculated, and a negative one means that the step gives out energy. Single points in PySCF, in a triple-zeta basis with diffuse functions (quadruple zeta for CCSD(T)), on ωB97X-D3(BJ) structures, with a shared spin–orbit shift and, unless the value is vertical, zero-point energy. A member may never have been made. Each ion has the lowest form that any start reached. Other isomers weren't searched for, and may lie lower. Thresholds of attachment aren't checked against measurements."], "members": [{"member": "e⁻ + Ru(cod) → Ru⁻ + cod", "note": "One determinant may give only part of the spin–orbit lowering of the free Ru⁻, so thresholds that produce it may be too high.", "ωB97M-V": 1.95, "PBE0-D3(BJ)": 2.23, "r²SCAN-D4": 2.45, "B2GP-PLYP-D3(BJ)": 2.56}, {"member": "e⁻ + Ru(cod)(CO) → Ru(CO)⁻ + cod", "note": "In the reference determinant of B2GP-PLYP-D3(BJ), Ru(CO)⁻ is a mixture of spins (⟨S²⟩ is 1.43, against 0.75 for a pure doublet), which makes B2GP-PLYP-D3(BJ) less sure.", "ωB97M-V": 1.57, "PBE0-D3(BJ)": 1.69, "r²SCAN-D4": 1.72, "B2GP-PLYP-D3(BJ)": 2.11}, {"member": "e⁻ + Ru(cod)(CO)2 → Ru(CO)2⁻ + cod", "ωB97M-V": 1.47, "PBE0-D3(BJ)": 1.38, "r²SCAN-D4": 1.39, "B2GP-PLYP-D3(BJ)": 1.61}, {"member": "e⁻ + Ru(cod)(CO)3 → Ru(CO)3⁻ + cod", "ωB97M-V": 0.92, "PBE0-D3(BJ)": 0.68, "r²SCAN-D4": 0.52, "B2GP-PLYP-D3(BJ)": 0.75}], "agreement": {"margin": 0.05, "all methods": {"on_each_member's_sign": {"agree": 4, "disagree": 0}, "on_each_pair's_order": {"agree": 6, "disagree": 0}}, "PBE0-D3(BJ) against ωB97M-V": {"on_each_member's_sign": {"agree": 4, "disagree": 0}, "on_each_pair's_order": {"agree": 6, "disagree": 0}, "mean_difference": 0.0175, "mean_absolute_difference_as_percent_of_the_mean_size": 12.4, "mean_absolute_difference_in_changes_between_members_as_percent_of_their_mean_size": 55.5}, "r²SCAN-D4 against ωB97M-V": {"on_each_member's_sign": {"agree": 4, "disagree": 0}, "on_each_pair's_order": {"agree": 6, "disagree": 0}, "mean_difference": 0.0425, "mean_absolute_difference_as_percent_of_the_mean_size": 19.1, "mean_absolute_difference_in_changes_between_members_as_percent_of_their_mean_size": 91.8}, "B2GP-PLYP-D3(BJ) against ωB97M-V": {"on_each_member's_sign": {"agree": 4, "disagree": 0}, "on_each_pair's_order": {"agree": 6, "disagree": 0}, "mean_difference": 0.28, "mean_absolute_difference_as_percent_of_the_mean_size": 24.7, "mean_absolute_difference_in_changes_between_members_as_percent_of_their_mean_size": 85.9}}}]}